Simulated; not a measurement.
{"material": "PbHfO₃/SrSnO₃ on PrScO₃(001)", "family": "junctions of perovskite oxides", "design": {"substrate": "PrScO3", "face": "001", "first": "PbHfO3", "second": "SrSnO3"}, "junction": "PbHfO₃/SrSnO₃ on PrScO₃(001)", "structure": "perovskite", "substrate": "PrScO₃", "face": "(001)", "method": {"program": "dft", "version": "0.2.0 for most permittivities and relaxations of superlattices", "settings": "PAW at 520 eV. Each layer is relaxed in r²SCAN as a strained bulk crystal. Its band edges are those of a dielectric-dependent hybrid, which is PBE0 with its share of exact exchange set once to the inverse of the layer's electronic permittivity in r²SCAN. r²SCAN adds the shifts from a finer k-mesh and from spin–orbit coupling. The potentials at the atoms of an r²SCAN superlattice line up the two layers, whose middles are held while the interfaces relax, and the barriers are the mean of its two interfaces'."}, "check_against_measurements": {"summary": "The barrier for holes was compared with five measured junctions (Schafranek et al., 2011; Treske et al., 2015; Baniecki et al., 2017; Kim et al., 2019; Hoffmann et al., 2026), which are too few for a verdict. Two of the five are photoemission values that their authors think 0.3 and 0.4 eV too small, and two more junctions were left out since laboratories disagree. Its mean error was 0.58 eV in a value, more than the measured values' mean size of 0.34 eV, and 0.43 eV in a change between two junctions, which beats predicting no change (0.73 eV) only through one of the five. Two barriers calculated as 1.1 eV were measured as 0.16 and 0.30 eV, and one calculated as −0.54 eV as 0.15 eV. HSE06, which hadn't been chosen beforehand, did better on the same five, with 0.37 eV in a value and 0.16 eV in a change. The barrier for electrons did worse than predicting no change, with a mean error of 1.2 eV on six junctions, whose values were derived from valence offsets and gaps, or from tunnelling fits that their authors call underestimates (Kim et al., 2017 and 2019; Cho et al., 2021). Alloys and the gaps are unchecked.", "properties": {"barrier for holes": {"bar": "missed, with too few cases, an error in a change of 0.43 eV, against a bar of 0.35 and 0.73 for predicting no change, and an error in a value of 0.58 eV, against a bar of 0.17", "least_change_taken_as_resolved": "0.75 eV"}}, "failed": {"barrier for electrons": "an error in a change of 0.83 eV, against a bar of 0.13 and 0.27 for predicting no change"}}, "warnings": "An alloy is one small ordered cell, the interfaces are undoped, and the atoms don't vibrate. Whether a layer could be grown, or would relax its strain, separate or take another structure, is untested. Each bulk layer keeps a centre of inversion, so a ferroelectric is calculated unpolarised. The superlattice's free planes can polarise. In five junctions with a titanate, barring their moves in the plane changed the r²SCAN line-up by up to 0.05 eV. Relaxed in the DFT code's r²SCAN, eleven alloys' lattice constants lay from 0.1% below to 0.8% above the interpolated ones, so an alloy's strains can be out by that much. Two B cations in equal amounts are in rock-salt order, whose gap may be far from a random alloy's. The layers share an AO plane at one interface and a BO₂ plane at the other, and the barriers are the mean of the two. Those planes leave no charge even where the cations' valences differ, so any electron gas is left out.", "definitions": "The barrier for electrons is the second layer's conduction edge less the first's, and that for holes is the first's valence edge less the second's. Of the four methods, the last is the result, and the only one that the check against measurements speaks of. The substrate only sets the lattice in the plane. Strain is positive under tension, against a lattice that in an alloy is interpolated linearly between calculated ones.", "barriers_from_the_first_layer_into_the_second_eV": {"r²SCAN": {"electrons": -1.05, "holes": 0.643}, "HSE06": {"electrons": -1.079, "holes": 1.028}, "dielectric-dependent hybrid": {"electrons": -0.883, "holes": 1.421}, "that hybrid with spin–orbit coupling": {"electrons": -0.508, "holes": 1.415}}, "calculated_alignment": "staggered (type II)", "layers": [{"material": "PbHfO₃", "is_an_ordered_model_of_an_alloy": false, "strains_along_the_cell_vectors_in_the_plane_percent": [-1.82, -1.82], "principal_strains_in_the_plane_percent": [-1.82, -1.82], "strain_along_the_growth_percent": 1.6, "mean_bonds_A": {"Hf–O": 2.079}, "mean_B_O_B_angles_degrees": {"in the plane": 156.3, "across the plane": 162.6}, "electronic_permittivity_r2scan": 5.79, "share_of_exact_exchange": 0.173, "orbitals_of_the_edges_r2scan": {"valence": {"O 2p": 0.755, "Pb 6s": 0.237}, "conduction": {"O 2s": 0.151, "O 2p": 0.083, "Hf 5s": 0.01, "Hf 6s": 0.006, "Hf 5d": 0.049, "Pb 6p": 0.699}}, "gap_eV": {"r²SCAN": 3.073, "HSE06": 3.633, "dielectric-dependent hybrid": 3.789, "that hybrid with spin–orbit coupling": 3.424}, "structure_before_relaxing_A": {"symbols": ["O", "O", "O", "O", "O", "O", "O", "O", "O", "O", "O", "O", "Hf", "Hf", "Hf", "Hf", "Pb", "Pb", "Pb", "Pb"], "cell": [[5.708, 0.0, 0.0], [0.0, 5.708, 0.0], [0.0, 0.0, 8.313274]], "positions": [[1.2843, 1.5697, -0.207838], [4.1383, 1.2843, 0.207838], [1.5697, 4.4237, -0.207838], [4.4237, 4.1383, 0.207838], [0.285392, 0.0, 2.078319], [2.568608, 2.854, 2.078319], [1.2843, 1.5697, 4.364475], [4.1383, 1.2843, 3.948799], [1.5697, 4.4237, 4.364475], [4.4237, 4.1383, 3.948799], [-0.285392, 0.0, 6.234956], [3.139392, 2.854, 6.234956], [0.0, 0.0, 0.0], [2.854, 2.854, 0.0], [0.0, 0.0, 4.156637], [2.854, 2.854, 4.156637], [2.854, 0.0, 2.078319], [0.0, 2.854, 2.078319], [2.854, 0.0, 6.234956], [0.0, 2.854, 6.234956]]}, "structure_after_relaxing_A": {"symbols": ["O", "O", "O", "O", "O", "O", "O", "O", "O", "O", "O", "O", "Hf", "Hf", "Hf", "Hf", "Pb", "Pb", "Pb", "Pb"], "cell": [[5.708, 0.0, 0.0], [0.0, 5.708, 0.0], [0.0, 0.0, 8.353467]], "positions": [[1.172421, 1.680335, 8.130644], [4.026421, 1.173665, 0.222823], [1.681579, 4.534335, 8.130644], [4.535579, 4.027665, 0.222823], [0.316611, 0.039615, 2.088367], [2.537389, 2.893615, 2.088367], [1.172421, 1.680335, 4.399557], [4.026421, 1.173665, 3.95391], [1.681579, 4.534335, 4.399557], [4.535579, 4.027665, 3.95391], [5.391389, -0.039615, 6.2651], [3.170611, 2.814385, 6.2651], [0.0, 0.0, -0.0], [2.854, 2.854, -0.0], [0.0, 0.0, 4.176734], [2.854, 2.854, 4.176734], [2.844418, -0.08499, 2.088367], [0.009582, 2.76901, 2.088367], [2.863582, 0.08499, 6.2651], [-0.009582, 2.93899, 6.2651]]}}, {"material": "SrSnO₃", "is_an_ordered_model_of_an_alloy": false, "strains_along_the_cell_vectors_in_the_plane_percent": [-0.26, -0.26], "principal_strains_in_the_plane_percent": [-0.26, -0.26], "strain_along_the_growth_percent": 0.15, "mean_bonds_A": {"Sn–O": 2.058}, "mean_B_O_B_angles_degrees": {"in the plane": 158.0, "across the plane": 158.5}, "electronic_permittivity_r2scan": 3.97, "share_of_exact_exchange": 0.252, "orbitals_of_the_edges_r2scan": {"valence": {"O 2p": 0.992, "Sr 4p": 0.006}, "conduction": {"O 2s": 0.238, "O 2p": 0.206, "Sn 5s": 0.457, "Sr 4s": 0.008, "Sr 5s": 0.092}}, "gap_eV": {"r²SCAN": 2.667, "HSE06": 3.582, "dielectric-dependent hybrid": 4.326, "that hybrid with spin–orbit coupling": 4.331}, "structure_before_relaxing_A": {"symbols": ["O", "O", "O", "O", "O", "O", "O", "O", "O", "O", "O", "O", "Sn", "Sn", "Sn", "Sn", "Sr", "Sr", "Sr", "Sr"], "cell": [[5.708, 0.0, 0.0], [0.0, 5.708, 0.0], [0.0, 0.0, 8.106755]], "positions": [[1.2843, 1.5697, -0.202657], [4.1383, 1.2843, 0.202657], [1.5697, 4.4237, -0.202657], [4.4237, 4.1383, 0.202657], [0.285416, 0.0, 2.026689], [2.568584, 2.854, 2.026689], [1.2843, 1.5697, 4.256035], [4.1383, 1.2843, 3.85072], [1.5697, 4.4237, 4.256035], [4.4237, 4.1383, 3.85072], [-0.285416, 0.0, 6.080067], [3.139416, 2.854, 6.080067], [0.0, 0.0, 0.0], [2.854, 2.854, 0.0], [0.0, 0.0, 4.053378], [2.854, 2.854, 4.053378], [2.854, 0.0, 2.026689], [0.0, 2.854, 2.026689], [2.854, 0.0, 6.080067], [0.0, 2.854, 6.080067]]}, "structure_after_relaxing_A": {"symbols": ["O", "O", "O", "O", "O", "O", "O", "O", "O", "O", "O", "O", "Sn", "Sn", "Sn", "Sn", "Sr", "Sr", "Sr", "Sr"], "cell": [[5.708, 0.0, 0.0], [0.0, 5.708, 0.0], [0.0, 0.0, 8.106422]], "positions": [[1.233996, 1.618288, 7.82329], [4.087996, 1.235712, 0.283132], [1.620004, 4.472288, 7.82329], [4.474004, 4.089712, 0.283132], [0.377557, 0.073893, 2.026605], [2.476443, 2.927893, 2.026605], [1.233996, 1.618288, 4.336343], [4.087996, 1.235712, 3.770079], [1.620004, 4.472288, 4.336343], [4.474004, 4.089712, 3.770079], [5.330443, -0.073893, 6.079816], [3.231557, 2.780107, 6.079816], [0.0, 0.0, -0.0], [2.854, 2.854, -0.0], [0.0, 0.0, 4.053211], [2.854, 2.854, 4.053211], [2.884864, -0.151846, 2.026605], [-0.030864, 2.702154, 2.026605], [2.823136, 0.151846, 6.079816], [0.030864, 3.005846, 6.079816]]}}], "superlattice": {"thicknesses_A": {"PbHfO₃": 23.0, "SrSnO₃": 26.3}, "atoms_held": [1, 3, 6, 8, 11, 14, 17, 20, 23, 26, 29, 31, 34, 36, 39, 42, 45, 48, 51, 53, 56, 59, 63, 66, 70, 73, 76, 79, 82, 85, 89, 92, 95, 98, 102, 105, 108, 111, 115, 118], "structure_before_relaxing_A": {"symbols": ["O", "O", "O", "O", "O", "O", "O", "O", "O", "O", "O", "O", "O", "O", "O", "O", "O", "O", "O", "O", "O", "O", "O", "O", "O", "O", "O", "O", "O", "O", "O", "O", "O", "Hf", "Hf", "Hf", "Hf", "Hf", "Hf", "Hf", "Hf", "Hf", "Hf", "Hf", "Pb", "Pb", "Pb", "Pb", "Pb", "Pb", "Pb", "Pb", "Pb", "Pb", "Pb", "O", "O", "O", "O", "O", "O", "O", "O", "O", "O", "O", "O", "O", "O", "O", "O", "O", "O", "O", "O", "O", "O", "O", "O", "O", "O", "O", "O", "O", "O", "O", "O", "O", "O", "O", "O", "O", "O", "O", "Sn", "Sn", "Sn", "Sn", "Sn", "Sn", "Sn", "Sn", "Sn", "Sn", "Sn", "Sn", "Sn", "Sr", "Sr", "Sr", "Sr", "Sr", "Sr", "Sr", "Sr", "Sr", "Sr", "Sr", "Sr", "Sr"], "cell": [[5.708, 0.0, 0.0], [0.0, 5.708, 0.0], [0.0, 0.0, 49.317906]], "positions": [[1.172421, 1.680335, 49.095083], [1.172421, 1.680335, 8.130644], [1.172421, 1.680335, 16.484111], [4.026421, 1.173665, 8.57629], [4.026421, 1.173665, 16.929757], [1.681579, 4.534335, 49.095083], [1.681579, 4.534335, 8.130644], [1.681579, 4.534335, 16.484111], [4.535579, 4.027665, 8.57629], [4.535579, 4.027665, 16.929757], [0.316611, 0.039615, 2.088367], [0.316611, 0.039615, 10.441834], [0.316611, 0.039615, 18.795301], [2.537389, 2.893615, 2.088367], [2.537389, 2.893615, 10.441834], [2.537389, 2.893615, 18.795301], [1.172421, 1.680335, 4.399557], [1.172421, 1.680335, 12.753024], [1.172421, 1.680335, 21.106491], [4.026421, 1.173665, 3.95391], [4.026421, 1.173665, 12.307377], [4.026421, 1.173665, 20.660844], [1.681579, 4.534335, 4.399557], [1.681579, 4.534335, 12.753024], [1.681579, 4.534335, 21.106491], [4.535579, 4.027665, 3.95391], [4.535579, 4.027665, 12.307377], [4.535579, 4.027665, 20.660844], [5.391389, 5.668385, 6.2651], [5.391389, 5.668385, 14.618567], [3.170611, 2.814385, 6.2651], [3.170611, 2.814385, 14.618567], [3.170611, 2.814385, 22.972034], [0.0, 0.0, -0.0], [0.0, 0.0, 8.353467], [0.0, 0.0, 16.706934], [2.854, 2.854, 8.353467], [2.854, 2.854, 16.706934], [0.0, 0.0, 4.176734], [0.0, 0.0, 12.530201], [0.0, 0.0, 20.883668], [2.854, 2.854, 4.176734], [2.854, 2.854, 12.530201], [2.854, 2.854, 20.883668], [2.844418, 5.62301, 2.088367], [2.844418, 5.62301, 10.441834], [2.844418, 5.62301, 18.795301], [0.009582, 2.76901, 2.088367], [0.009582, 2.76901, 10.441834], [0.009582, 2.76901, 18.795301], [2.863582, 0.08499, 6.2651], [2.863582, 0.08499, 14.618567], [5.698418, 2.93899, 6.2651], [5.698418, 2.93899, 14.618567], [5.698418, 2.93899, 22.972034], [1.233996, 1.618288, 24.715508], [1.233996, 1.618288, 32.82193], [1.233996, 1.618288, 40.928352], [4.087996, 1.235712, 25.281772], [4.087996, 1.235712, 33.388194], [4.087996, 1.235712, 41.494616], [4.087996, 1.235712, 0.283132], [1.620004, 4.472288, 24.715508], [1.620004, 4.472288, 32.82193], [1.620004, 4.472288, 40.928352], [4.474004, 4.089712, 25.281772], [4.474004, 4.089712, 33.388194], [4.474004, 4.089712, 41.494616], [4.474004, 4.089712, 0.283132], [0.377557, 0.073893, 27.025245], [0.377557, 0.073893, 35.131667], [0.377557, 0.073893, 43.238089], [2.476443, 2.927893, 27.025245], [2.476443, 2.927893, 35.131667], [2.476443, 2.927893, 43.238089], [1.233996, 1.618288, 29.334983], [1.233996, 1.618288, 37.441405], [1.233996, 1.618288, 45.547827], [4.087996, 1.235712, 28.768719], [4.087996, 1.235712, 36.875141], [4.087996, 1.235712, 44.981563], [1.620004, 4.472288, 29.334983], [1.620004, 4.472288, 37.441405], [1.620004, 4.472288, 45.547827], [4.474004, 4.089712, 28.768719], [4.474004, 4.089712, 36.875141], [4.474004, 4.089712, 44.981563], [5.330443, 5.634107, 22.972034], [5.330443, 5.634107, 31.078456], [5.330443, 5.634107, 39.184878], [5.330443, 5.634107, 47.2913], [3.231557, 2.780107, 31.078456], [3.231557, 2.780107, 39.184878], [3.231557, 2.780107, 47.2913], [0.0, 0.0, 24.99864], [0.0, 0.0, 33.105062], [0.0, 0.0, 41.211484], [2.854, 2.854, 24.99864], [2.854, 2.854, 33.105062], [2.854, 2.854, 41.211484], [2.854, 2.854, 0.0], [0.0, 0.0, 29.051851], [0.0, 0.0, 37.158273], [0.0, 0.0, 45.264695], [2.854, 2.854, 29.051851], [2.854, 2.854, 37.158273], [2.854, 2.854, 45.264695], [2.884864, 5.556154, 27.025245], [2.884864, 5.556154, 35.131667], [2.884864, 5.556154, 43.238089], [5.677136, 2.702154, 27.025245], [5.677136, 2.702154, 35.131667], [5.677136, 2.702154, 43.238089], [2.823136, 0.151846, 22.972034], [2.823136, 0.151846, 31.078456], [2.823136, 0.151846, 39.184878], [2.823136, 0.151846, 47.2913], [0.030864, 3.005846, 31.078456], [0.030864, 3.005846, 39.184878], [0.030864, 3.005846, 47.2913]]}, "structure_after_relaxing_A": {"symbols": ["O", "O", "O", "O", "O", "O", "O", "O", "O", "O", "O", "O", "O", "O", "O", "O", "O", "O", "O", "O", "O", "O", "O", "O", "O", "O", "O", "O", "O", "O", "O", "O", "O", "Hf", "Hf", "Hf", "Hf", "Hf", "Hf", "Hf", "Hf", "Hf", "Hf", "Hf", "Pb", "Pb", "Pb", "Pb", "Pb", "Pb", "Pb", "Pb", "Pb", "Pb", "Pb", "O", "O", "O", "O", "O", "O", "O", "O", "O", "O", "O", "O", "O", "O", "O", "O", "O", "O", "O", "O", "O", "O", "O", "O", "O", "O", "O", "O", "O", "O", "O", "O", "O", "O", "O", "O", "O", "O", "O", "Sn", "Sn", "Sn", "Sn", "Sn", "Sn", "Sn", "Sn", "Sn", "Sn", "Sn", "Sn", "Sn", "Sr", "Sr", "Sr", "Sr", "Sr", "Sr", "Sr", "Sr", "Sr", "Sr", "Sr", "Sr", "Sr"], "cell": [[5.708, 0.0, 0.0], [0.0, 5.708, 0.0], [0.0, 0.0, 49.317906]], "positions": [[1.252267, 1.612735, 49.054428], [1.172421, 1.680335, 8.130644], [1.173454, 1.683049, 16.483301], [4.026421, 1.173665, 8.57629], [4.028307, 1.178397, 16.928407], [1.612632, 4.45542, 49.056077], [1.681579, 4.534335, 8.130644], [1.680654, 4.53624, 16.485666], [4.535579, 4.027665, 8.57629], [4.541041, 4.026331, 16.932875], [0.317931, 0.025679, 2.099673], [0.316611, 0.039615, 10.441834], [0.312586, 0.056585, 18.798047], [2.522833, 2.894845, 2.087953], [2.537389, 2.893615, 10.441834], [2.537734, 2.861184, 18.79592], [1.163871, 1.69232, 4.396986], [1.172421, 1.680335, 12.753024], [1.210617, 1.64729, 21.141257], [4.020586, 1.171699, 3.949238], [4.026421, 1.173665, 12.307377], [4.017332, 1.164045, 20.691841], [1.687536, 4.543403, 4.400435], [1.681579, 4.534335, 12.753024], [1.685313, 4.53659, 21.120423], [4.538664, 4.026846, 3.951934], [4.535579, 4.027665, 12.307377], [4.540987, 4.02378, 20.644739], [5.392329, 5.675427, 6.266195], [5.391389, 5.668385, 14.618567], [3.166893, 2.820875, 6.260292], [3.170611, 2.814385, 14.618567], [3.179263, 2.795472, 22.955576], [0.005703, 0.011734, 0.018482], [0.0, 0.0, 8.353467], [0.001058, 0.001959, 16.708674], [2.854, 2.854, 8.353467], [2.852317, 2.86106, 16.707667], [0.004054, 0.003561, 4.177115], [0.0, 0.0, 12.530201], [-0.003289, -0.004725, 20.889695], [2.849685, 2.855248, 4.172291], [2.854, 2.854, 12.530201], [2.85441, 2.874918, 20.878759], [2.85933, 5.638188, 2.082449], [2.844418, 5.62301, 10.441834], [2.84539, 5.673203, 18.815451], [-0.009062, 2.798462, 2.085605], [0.009582, 2.76901, 10.441834], [0.003435, 2.772152, 18.782403], [2.865241, 0.076526, 6.266683], [2.863582, 0.08499, 14.618567], [5.697535, 2.932445, 6.266225], [5.698418, 2.93899, 14.618567], [5.725224, 2.905733, 22.963761], [1.235647, 1.610194, 24.723189], [1.233996, 1.618288, 32.82193], [1.23321, 1.618034, 40.928235], [4.081141, 1.227919, 25.264268], [4.087996, 1.235712, 33.388194], [4.087174, 1.233259, 41.495042], [4.059526, 1.223824, 0.237752], [1.643986, 4.492972, 24.746146], [1.620004, 4.472288, 32.82193], [1.62112, 4.471879, 40.92733], [4.462548, 4.09456, 25.304931], [4.474004, 4.089712, 33.388194], [4.475646, 4.087308, 41.494544], [4.480509, 4.067792, 0.240921], [0.36913, 0.077381, 27.022131], [0.377557, 0.073893, 35.131667], [0.377821, 0.071061, 43.23678], [2.475715, 2.910568, 27.023875], [2.476443, 2.927893, 35.131667], [2.477843, 2.927522, 43.238453], [1.230359, 1.615961, 29.334026], [1.233996, 1.618288, 37.441405], [1.235552, 1.615146, 45.543977], [4.084334, 1.230556, 28.772558], [4.087996, 1.235712, 36.875141], [4.086388, 1.230078, 44.984495], [1.619802, 4.470861, 29.329108], [1.620004, 4.472288, 37.441405], [1.622576, 4.470185, 45.548428], [4.473707, 4.083929, 28.7675], [4.474004, 4.089712, 36.875141], [4.478065, 4.083067, 44.986322], [5.374904, 5.690059, 22.955428], [5.330231, 5.630308, 31.07801], [5.330443, 5.634107, 39.184878], [5.36646, 5.649287, 47.289971], [3.229427, 2.780009, 31.077878], [3.231557, 2.780107, 39.184878], [3.22825, 2.782912, 47.2917], [-0.007426, -0.018749, 24.993318], [0.0, 0.0, 33.105062], [0.000198, -0.001303, 41.210927], [2.856589, 2.8561, 24.997277], [2.854, 2.854, 33.105062], [2.854301, 2.852896, 41.212122], [2.849329, 2.860954, 0.019316], [-0.002872, -0.004, 29.050561], [0.0, 0.0, 37.158273], [0.000883, -0.003985, 45.261992], [2.852282, 2.850697, 29.050999], [2.854, 2.854, 37.158273], [2.855614, 2.85062, 45.26706], [2.878307, 5.558419, 27.025884], [2.884864, 5.556154, 35.131667], [2.884995, 5.553139, 43.238857], [5.676028, 2.693096, 27.027836], [5.677136, 2.702154, 35.131667], [5.678392, 2.699084, 43.237929], [2.821749, 0.147689, 22.967428], [2.821947, 0.150325, 31.077515], [2.823136, 0.151846, 39.184878], [2.835151, 0.144325, 47.287033], [0.029256, 3.003833, 31.079308], [0.030864, 3.005846, 39.184878], [0.030924, 2.993785, 47.283458]]}}, "run_times": ["r²SCAN relaxation of a strained layer in the DFT code, 4 runs (20 atoms): 38 to 95 s each on 16 vCPUs (AMD EPYC, Intel Xeon).", "r²SCAN bands and permittivity of a strained layer in the DFT code, 2 runs (20 atoms): 55 to 160 s each on 16 vCPUs (AMD EPYC, Intel Xeon).", "r²SCAN, HSE06, dielectric-dependent hybrid and spin–orbit levels of a strained layer in the DFT code, 2 runs (20 atoms): 146 to 312 s each on 16 vCPUs (AMD EPYC, Intel Xeon).", "r²SCAN relaxation of the superlattice (120 atoms): 307 s on 16 vCPUs (Intel Xeon)."]}